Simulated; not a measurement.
{"formula": "Pa2O3Br4", "space_group": "C2/m", "property": "band gap", "method": {"name": "HSE06, without phonons or spin–orbit coupling, but for the values that name the coupling", "program": "dft", "known_error": "In our three tests on gaps that end in an empty f level, HSE06 without spin–orbit coupling lay 0 to 1.1 eV above the measured optical gap."}, "notes": ["HSE06's band edges were sought on its k-mesh, at points where the ground state's bands lie at or near their edges, and where its own levels pointed to a narrower gap. So a place that symmetry doesn't fix is usually taken from those bands, and is only rough.", "The change that spin–orbit coupling makes to the gap is from HSE06 made self-consistent with it.", "Coordinates of k are in the reciprocal axes of the conventional cell.", "The remaining notes are on the crystal's structure and ground state.", "Few compounds of Pa have been made, so a missing competing phase is likelier than usual."], "structure": {"cell": {"a": 13.964, "b": 4.014, "c": 7.705, "beta": 108.08}, "sites": [["Pa", "4i", 0.0826, 0, 0.8147], ["O", "2a", 0, 0, 0], ["O", "4i", 0.4381, 0, 0.2502], ["Br", "4i", 0.1166, 0, 0.4545], ["Br", "4i", 0.3023, 0, 0.8607]], "relaxed_in": "r²SCAN+rVV10", "starting_structure": "a calculated one from the Alexandria database"}, "values": {"band_gap_eV": 3.15, "gap_type": "direct", "valence_top_at": "near k = (0.02, 0.17, 0)", "conduction_bottom_at": "near k = (0.02, 0.17, 0)", "least_direct_gap_eV": 3.15, "band_gap_with_spin_orbit_eV": 2.89, "least_direct_gap_with_spin_orbit_eV": 2.89}, "ground_state": {"method": "r²SCAN+rVV10", "program": "dft", "energy_above_hull_meV_per_atom": 35, "band_gap_eV": 2.09, "band_gap_with_spin_orbit_eV": 1.86, "magnetic_order": "none"}, "notes_on_the_results": {"notes": ["The conduction bands are as low at a point near k = (0.96, 0.34, 0), to within 0.01 eV.", "The remaining notes are on the crystal's structure and ground state.", "The crystal's relaxation began in space group P-1 with 9 atoms in the primitive cell, and ended within 0.03 Å of the higher symmetry of space group C2/m."]}, "run_times": {"this_property": ["HSE06 single point with band energies, 2 runs (9 atoms): 38 s (24 k-points, bands at 3 k-points) and 72 s (64 k-points, bands at 2 k-points) on 16 vCPUs (Intel Xeon).", "HSE06+SOC single point with band energies (9 atoms, 24 k-points, bands at 3 k-points): 4.5 min on 16 vCPUs (Intel Xeon).", "Together these used 1.7 vCPU-hours."]}}